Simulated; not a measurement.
{"formula": "ScHfPdAu", "space_group": "F-43m", "property": "relaxed structure and formation energy", "method": {"name": "r²SCAN", "program": "our DFT code", "known_error": "On alloys and other crystals with few anions or none in our tests, it missed measured formation enthalpies by 0.05 eV per atom and volumes by 1.5% on average. Its competing phases and elements may have used any of our builds. Put on one zero, their energies agreed within 0.13 meV per atom in nine of ten, but about one magnetic run in fifty ended in another state."}, "notes": ["A learned potential took the relaxation's first steps, and DFT finished it. No distortion of lower symmetry was looked for, except any that an order of spins or orbitals brings, so the crystal may be unstable against one.", "The values with spin–orbit coupling rest on a further run, with no atom moved. All the others leave it out. In our tests on six compounds, our DFT code and VASP differed by 0.01 eV per atom on average in the coupling's effect on the formation energy.", "The hull is built from a list of measured and predicted phases of these elements, in the same method. Most of those were relaxed by a learned potential and then loosely by DFT, which in a few left the potential's cell as it was.", "In our tests the cohesive energies of 22 transition metals missed by 0.4 eV per atom on average, and a compound carries its elements' errors in proportion.", "The states at the Fermi level are averaged over about 0.1 eV.", "The formation energy is relative to hcp Sc (ferromagnetic in r²SCAN, unlike the real metal; the moments lower that metal by about 40 meV per Sc atom), hcp Hf, fcc Pd (ferromagnetic in r²SCAN, unlike the real metal; the moments lower that metal by about 10 meV per Pd atom) and fcc Au.", "Our list of phases has no other structure of this formula, so none was compared."], "values": {"formation_energy_eV_per_atom": -0.681, "energy_above_hull_meV_per_atom": 91, "cohesive_energy_eV_per_atom": 5.16, "band_gap_eV": 0.0, "states_at_fermi_level_per_eV_per_atom": 0.73, "unenhanced_sommerfeld_coefficient_mJ_per_K2_per_mol_of_atoms": 1.73, "density_g_per_cm3": 11.69, "volume_Å3_per_atom": 18.72, "magnetic_order": "none", "formation_energy_with_spin_orbit_eV_per_atom": -0.704, "band_gap_with_spin_orbit_eV": 0.0, "states_at_fermi_level_with_spin_orbit_per_eV_per_atom": 0.75, "dimensions_of_bonding": 3, "is_polar": false, "nearest_neighbours_Å": {"Hf–Pd": 2.9, "Sc–Au": 2.9, "Sc–Pd": 2.9}, "neighbours": {"Sc": "4 Pd at 2.90 Å, 4 Au at 2.90 Å and 6 Hf at 3.35 Å", "Hf": "4 Pd at 2.90 Å, 4 Au at 2.90 Å and 6 Sc at 3.35 Å", "Pd": "4 Hf at 2.90 Å, 4 Sc at 2.90 Å and 6 Au at 3.35 Å", "Au": "4 Sc at 2.90 Å, 4 Hf at 2.90 Å and 6 Pd at 3.35 Å"}, "lowest_mixture_of_other_formulas": [{"formula": "ScAu", "space_group": "Cmcm", "share_of_atoms": 0.5, "formation_energy_eV_per_atom": -0.86, "structure_is_by_analogy": true}, {"formula": "HfPd", "space_group": "Cmcm", "share_of_atoms": 0.5, "formation_energy_eV_per_atom": -0.684, "structure_is_by_analogy": true}], "energy_above_that_mixture_meV_per_atom": 91}, "structure": {"cell": {"a": 6.69}, "sites": [["Sc", "4a", 0, 0, 0], ["Hf", "4b", 0.5, 0.5, 0.5], ["Pd", "4c", 0.25, 0.25, 0.25], ["Au", "4d", 0.75, 0.75, 0.75]], "relaxed_in": "r²SCAN", "before_relaxation": {"source": "a calculated one from the Alexandria database", "space_group": "F-43m", "cell": {"a": 6.722}, "sites": [["Sc", "4a", 0, 0, 0], ["Hf", "4b", 0.5, 0.5, 0.5], ["Pd", "4c", 0.25, 0.25, 0.25], ["Au", "4d", 0.75, 0.75, 0.75]]}}, "notes_on_the_results": {"notes": ["The ScAu in the mixture lies 5 meV per atom below a measured form, which is in space group Pm-3m (COD 1510291).", "No lower state came from starting with parallel or opposed spins."]}, "run_times": {"relaxation_and_ground_state": ["The learned potential PET-MAD, first guess at the structure, which DFT may not use (4 atoms): 14 s on 4 vCPUs (AMD EPYC).", "Our DFT code, r²SCAN single point, 13 runs: from 6 s (4 atoms, 432 k-points, light settings) to 26 s (8 atoms, 256 k-points, spin-polarised, light settings) on 4 vCPUs (AMD EPYC), summing to 2.8 min.", "Our DFT code, r²SCAN relaxation, 2 runs (4 atoms): 10 s (8×8×8 k-mesh, 3 steps) and 18 s (14×14×14 k-mesh, 4 steps) on 4 vCPUs (AMD EPYC).", "Our DFT code, r²SCAN single point with band energies (4 atoms, 9×9×9 k-mesh, bands at 108 k-points): 14 s on 4 vCPUs (AMD EPYC).", "Our DFT code, r²SCAN single point with density of states (4 atoms, 12×12×12 k-mesh): 13 s on 4 vCPUs (AMD EPYC).", "Our DFT code, r²SCAN+SOC single point with density of states (4 atoms, 12×12×12 k-mesh): 13 s on 16 vCPUs (AMD EPYC).", "Together these used 19 vCPU-minutes."]}}